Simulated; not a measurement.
{"formula": "(O2)RuF5", "space_group": "Immm", "property": "altermagnetism and spin splitting", "method": {"name": "r²SCAN+rVV10", "program": "dft", "known_error": "Its classing of a given order agreed with a second analysis for all 137 antiferromagnets in our tests, so it is as sure as the calculated order and structure."}, "notes": ["These values belong to the calculated collinear order, which may well not be the real one, and another order would have others.", "The remaining notes are on the crystal's structure and ground state.", "r²SCAN+rVV10 can give a metal moments that are too large, or that the real one lacks, and can choose the wrong order."], "caution": "The crystal's structure or ground state is in some doubt; see the notes after the results.", "values": {"is_altermagnet": false, "largest_spin_moment_within_a_sphere_μB": 1.63}, "structure": {"cell": {"a": 3.974, "b": 7.338, "c": 8.197}, "sites": [["Ru", "2a", 0, 0, 0], ["O", "4f", 0.3504, 0.5, 0], ["F", "2b", 0, 0.5, 0.5], ["F", "8l", 0, 0.1776, 0.1585]], "relaxed_in": "r²SCAN+rVV10", "starting_structure": "a calculated one from the Alexandria database"}, "ground_state": {"method": "r²SCAN+rVV10", "program": "dft", "energy_above_hull_meV_per_atom": 67, "magnetic_order": "antiferromagnetic"}, "notes_on_the_results": {"notes": ["In the calculated order, spins are parallel out to 3.97 Å, and opposed in all of the Ru–Ru pairs at 5.85 Å and in none at 7.34 Å. The real crystal's pattern can be another.", "It isn't an altermagnet, since a translation takes one spin's atoms to the other's, which makes the two spins' bands the same at every k-point. None of the orders that were searched is one.", "The remaining notes are on the crystal's structure and ground state.", "The crystal's O₂ or O₃ groups have unpaired electrons, which r²SCAN+rVV10 spreads into a band. The superoxides of K, Rb and Cs are really insulators (Kováčik et al., 2012, arXiv:1206.1423), and this crystal may well be one too.", "The ground state leaves out spin–orbit coupling, which is strong on Ru, and can change or remove the moments, and with them the order and any gap."]}}